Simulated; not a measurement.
{"formula": "LaMnF5", "space_group": "C2/c", "property": "electronic permittivity and Born charges", "method": {"name": "HSE06 perturbation theory, with the ions held, on the structure from r²SCAN+U (U = 1.7 eV on Mn), in its magnetic order", "program": "dft", "known_error": "In our tests of HSE06 on 15 magnetic insulators, beside four in which it gave no value or didn't finish, the electronic permittivity was typically 6% from the measured one, and no crystal's mean error was much over 10%, except in two compounds of Eu, whose values were 20 and 51% too high."}, "notes": ["The indices and the reflectance, at normal incidence, hold well below the gap and above the vibrations, and the polarisability is by Clausius and Mossotti's relation. A single permittivity is a mean over directions, and the single index and the reflectance follow from the mean electronic permittivity. The principal indices are listed lowest first, and the birefringence is their spread.", "Tensors have x along a and y in the plane of a and b, and a Born tensor is that of the atom at its site's listed position, with a row for each direction of the field. An element's sites are numbered in the structure's order.", "The structure's stability wasn't tested in HSE06.", "The remaining notes are on the crystal's structure and ground state.", "In our tests on five chlorides and bromides, the gap in r²SCAN with a U was up to 1.5 eV too narrow. We have tested no fluoride, whose gap may be several eV too narrow.", "r²SCAN+U can choose the wrong magnetic order, or give one to a crystal that really has none."], "structure": {"cell": {"a": 9.526, "b": 6.965, "c": 8.054, "beta": 114.9}, "sites": [["La", "4e", 0, 0.4469, 0.25], ["Mn", "4a", 0, 0, 0], ["F", "4e", 0, 0.1003, 0.25], ["F", "8f", 0.0074, 0.3095, 0.9677], ["F", "8f", 0.2375, 0.0198, 0.6216]], "relaxed_in": "r²SCAN+U (U = 1.7 eV on Mn)", "starting_structure": "a guess, made by putting other elements into a known structure and scaling its cell"}, "values": {"electronic_permittivity": 2.13, "refractive_index": 1.46, "principal_refractive_indices": [1.451, 1.457, 1.471], "birefringence": 0.019, "reflectance_below_the_gap": 0.035, "electronic_polarisability_Å3_per_formula_unit": 7.92, "electronic_permittivity_tensor": [[2.16, 0, 0.02], [0, 2.11, 0], [0.02, 0, 2.13]], "born_charges_e": [{"site": "La", "mean": 3.8, "tensor": [[3.98, 0, 0.03], [0, 3.52, 0], [0.04, 0, 3.9]]}, {"site": "Mn", "mean": 2.42, "tensor": [[2.49, -0.17, 0.15], [-0.21, 2.51, 0.28], [0.14, 0.19, 2.27]]}, {"site": "F1", "mean": -1.22, "tensor": [[-0.81, 0, 0.32], [0, -1.49, 0], [0.32, 0, -1.36]]}, {"site": "F2", "mean": -1.27, "tensor": [[-0.81, -0.11, 0.37], [-0.08, -1.56, 0.19], [0.37, 0.22, -1.43]]}, {"site": "F3", "mean": -1.23, "tensor": [[-2.02, -0.15, -0.62], [-0.13, -0.71, -0.02], [-0.62, -0.04, -0.98]]}]}, "ground_state": {"method": "r²SCAN+U", "program": "dft", "energy_above_hull_meV_per_atom": 102, "magnetic_order": "antiferromagnetic"}, "run_times": {"this_property": ["HSE06 single point (14 atoms, 15 k-points, spin-polarised): 32 s on 16 vCPUs (Intel Xeon).", "HSE06 DFPT permittivity and Born charges with their ground state (14 atoms, 15 k-points, further k-points of its own for the field's response, spin-polarised): 6.3 min on 16 vCPUs (Intel Xeon).", "Together these used 1.8 vCPU-hours."]}}